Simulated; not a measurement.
{"material": "amorphous SiO₂/largely crystalline HfO₂ with an oxide layer of 50% Gd and 50% Tm", "family": "dipole layers between amorphous silica and largely crystalline hafnia", "design": {"dopant": "Tm", "codopant": "Gd", "share": 50}, "added_cations_1e14_per_cm2": {"Gd": 3.63, "Tm": 3.63}, "method": "Learned potentials made this structure. NEP89 quenched the two films, and PET-MAD relaxed them, and then, with every mass set to 25 u, melted the middle of the stack at 5000 K, held it at 3200 K for 4.5 ps, cooled it to 1400 K in 9 ps and then to 100 K, and relaxed it. r²SCAN in VASP at 420 eV (PAW, Γ point, dipole correction) then relaxed it for up to 12 steps, towards 0.12 eV/Å. Atoms tagged 0 stayed where the potentials put them, and those tagged 2 moved as one body. A threshold shift is the vacuum step of a blank, which is the same stack with a layer of HfO₂, less this stack's. The learned potential is poor for open 4f shells, so it melted Y in place of Gd, and only the DFT relaxation tells the two apart. There Gd is trivalent, with its 4f electrons held in the core, so their levels are left out of the gap. The learned potential is poor for open 4f shells, so it melted Lu in place of Tm, and only the DFT relaxation tells the two apart. There Tm is trivalent, with its 4f electrons held in the core, so their levels are left out of the gap. Our DFT code has no PAW file of Eu, Gd or Yb with 4f in the core, so VASP calculated these cells. The undoped ones are our DFT code's.", "check_against_measurements": "This method missed its check: for six elements, differences between mean shifts were 0.32 V off, where 0.25 was allowed and predicting no change gives 0.44. That supports a large change's direction, and not its size. The other quantities are unchecked. Measured with Gd alone, in other stacks: about −0.35 V from a cap of unknown dose, though +0.11 V without the gate's silicon overlayer (Caraveo-Frescas et al., Applied Physics Letters, 2012). No measured shift was compared for Tm.", "limits": "There is no silicon channel, gate metal or fixed charge, and the layer was put at the interface by hand. The potentials have no explicit long-range electrostatics. PET-MAD's energies favour large dipoles more than r²SCAN's do, so it probably exaggerates differences between layers. The slab's free faces can set its gap. The melt's height is fixed by an assumed volume for each oxide, which the added thickness mostly repeats.", "note": "This is one small glass. Its step scatters from glass to glass by 0.6 to 1.2 V, depending on the layer, so only the mean of many is a prediction. A state's shares are of its weight inside VASP's PAW spheres, and another division would give other shares.", "caution": "Some of these results are doubtful; see the notes after them.", "zero_of_the_shifts": "The blank only adds HfO₂ to HfO₂, which should shift nothing, yet its vacuum step lies 0.26 ± 0.05 V from that of the stack with no layer, for an unknown cause. So the zero of these shifts is unsure by about that much, and those from the blank were mostly more negative than the measured ones.", "threshold_shift_of_all_cells_V": {"mean": -0.281, "standard_error": 0.082, "cells": 128, "mean_from_the_stack_with_no_layer": -0.016}, "r2SCAN": {"vacuum_step_hafnia_less_silica_eV": 0.462, "slab_gap_eV": 2.668, "highest_filled_state_shares": {"O": 0.9, "Si": 0.0, "Hf": 0.06, "Tm": 0.01, "Gd": 0.03}, "lowest_empty_state_shares": {"O": 0.59, "Si": 0.4, "Hf": 0.0, "Tm": 0.0, "Gd": 0.0}, "threshold_shift_V": -1.981, "largest_force_left_eV_per_angstrom": 0.18, "dopants": {"Gd": {"effective_coordination_number": 5.51, "oxygen_bond_angstrom": 2.303, "share_of_its_oxygens_on_Si": 0.2, "share_of_its_oxygens_on_Hf": 0.8}, "Tm": {"effective_coordination_number": 5.14, "oxygen_bond_angstrom": 2.191, "share_of_its_oxygens_on_Si": 0.5, "share_of_its_oxygens_on_Hf": 0.5}}, "Si_O_Si_bridges": 42, "oxygens_on_one_Si": 11, "O_O_bonds": 0}, "structure_from_the_learned_potentials": {"cell_angstrom": [10.5, 10.5, 29.0], "elements": "O Si O Si O O O Si O O Si Si O O Si Si O Si O Si O O O O O O Si O O Si Si O Si O O O O O O O O O Si O Si Si Si Si O O O O O O O O Si Si O O O O Si Si O O Si O O O O Si O O Hf O Hf O O O O O O O Hf Hf O Hf O O O O O O O O O O O Hf O Hf O O O Hf Hf O Hf O Hf O O O O Hf O O O O O Hf Hf Hf O Hf O Hf O O O O O Hf Hf O Hf Hf Hf O Hf O Hf O O O Tm O O Gd Tm Gd O O O Tm O Gd O O O O Tm Gd", "tags": "10011010111001110001011000111001110010000001100101111000100010110011111012112111111111122212211122222221211122212221212122211111222121122221112211111111111111111111", "positions_angstrom": [[6.425, 0.665, 14.086], [8.084, 5.656, 6.54], [2.458, 1.23, 7.736], [0.708, 0.925, 12.206], [4.003, 6.072, 9.851], [4.621, 7.228, 5.445], [2.173, 3.157, 9.848], [8.967, 0.831, 7.124], [5.07, 6.378, 12.332], [5.943, 7.56, 10.06], [1.4, 3.514, 11.26], [7.81, 8.662, 6.741], [7.625, 8.585, 8.374], [9.027, 3.765, 13.556], [1.408, 6.521, 12.11], [6.44, 9.051, 9.58], [8.011, 5.58, 8.168], [2.859, 3.557, 5.707], [8.404, 7.239, 6.213], [9.288, 4.509, 14.999], [5.014, 1.647, 7.183], [0.258, 5.243, 14.968], [9.681, 1.456, 12.494], [6.356, 9.006, 6.109], [0.539, 3.223, 7.904], [4.599, 8.04, 7.908], [6.256, 3.236, 10.876], [6.192, 4.841, 10.524], [10.282, 6.826, 12.221], [5.016, 5.669, 5.859], [3.93, 6.607, 8.334], [8.398, 5.884, 15.035], [1.294, 7.418, 9.181], [1.832, 4.95, 11.902], [9.648, 1.973, 6.176], [4.716, 5.544, 7.437], [0.79, 0.6, 10.589], [10.43, 6.488, 8.892], [6.643, 5.344, 5.775], [5.637, 10.237, 8.698], [2.336, 6.854, 8.092], [2.965, 3.714, 7.318], [6.07, 1.26, 8.33], [7.766, 2.929, 11.377], [5.339, 6.206, 10.762], [10.417, 3.417, 6.386], [4.815, 8.59, 6.379], [9.211, 7.926, 11.652], [9.85, 0.458, 8.419], [9.614, 9.112, 10.615], [6.836, 9.713, 10.972], [1.679, 2.274, 12.292], [1.771, 7.253, 10.697], [3.967, 4.629, 5.112], [7.546, 1.38, 7.682], [0.984, 8.976, 8.984], [4.813, 7.111, 13.799], [3.644, 0.997, 6.594], [3.87, 9.921, 6.164], [9.304, 4.615, 6.155], [5.21, 2.863, 12.042], [1.226, 3.705, 5.403], [8.854, 6.511, 9.154], [9.165, 2.968, 12.17], [8.76, 9.914, 6.336], [3.258, 1.998, 5.347], [0.01, 10.086, 9.634], [6.26, 7.575, 14.424], [5.974, 2.321, 9.551], [8.38, 6.88, 10.602], [8.515, 8.43, 12.987], [2.073, 2.758, 8.271], [10.267, 3.625, 11.132], [3.33, 9.143, 22.066], [8.664, 3.872, 18.277], [8.522, 7.8, 20.14], [1.578, 8.028, 22.352], [1.618, 7.732, 20.162], [8.582, 10.497, 20.093], [3.415, 7.826, 18.056], [3.417, 0.833, 14.187], [10.413, 5.004, 18.081], [1.41, 7.638, 16.02], [5.07, 5.356, 19.816], [3.517, 1.255, 19.847], [3.274, 6.471, 19.675], [5.235, 0.053, 19.872], [10.329, 0.115, 23.454], [8.577, 4.213, 23.881], [5.076, 4.212, 23.888], [5.053, 2.602, 15.645], [8.58, 1.407, 23.83], [1.58, 9.467, 23.878], [4.999, 7.841, 20.22], [6.598, 7.9, 18.198], [1.621, 5.144, 19.968], [10.328, 9.143, 22.065], [8.577, 9.465, 23.88], [5.078, 6.656, 23.831], [3.33, 5.363, 23.457], [10.325, 1.366, 21.87], [3.33, 0.112, 23.457], [1.575, 6.657, 23.823], [8.545, 5.283, 19.816], [1.574, 1.408, 23.827], [10.212, 1.204, 19.767], [10.407, 6.333, 19.725], [1.589, 2.223, 20.158], [6.828, 0.113, 23.457], [3.331, 3.893, 22.066], [8.577, 2.777, 22.355], [8.616, 8.363, 16.388], [6.824, 3.894, 22.067], [3.33, 1.366, 21.875], [5.079, 9.464, 23.884], [1.536, 3.721, 18.383], [6.823, 6.617, 21.875], [0.026, 10.16, 18.488], [6.826, 9.144, 22.065], [2.881, 10.204, 18.803], [10.328, 6.615, 21.87], [8.577, 8.028, 22.354], [6.827, 5.362, 23.459], [1.559, 8.846, 17.784], [5.168, 2.554, 20.207], [8.746, 9.028, 18.491], [4.338, 8.644, 13.401], [4.911, 9.181, 18.45], [1.581, 4.215, 23.88], [3.33, 6.616, 21.873], [5.082, 1.407, 23.833], [6.94, 5.277, 17.826], [8.58, 6.654, 23.824], [4.934, 1.926, 13.792], [6.786, 6.458, 19.698], [10.329, 3.891, 22.065], [5.078, 8.026, 22.356], [1.58, 2.777, 22.353], [10.329, 5.363, 23.454], [3.112, 5.197, 17.915], [6.95, 1.196, 19.734], [10.285, 2.497, 18.268], [5.077, 2.776, 22.357], [6.827, 1.368, 21.873], [1.849, 10.125, 16.234], [10.36, 7.676, 18.248], [6.532, 9.316, 13.049], [8.574, 2.57, 20.155], [8.774, 3.565, 16.2], [5.096, 3.915, 18.249], [2.266, 5.59, 15.83], [10.006, 7.41, 14.847], [7.265, 10.432, 18.033], [3.374, 2.478, 18.285], [4.076, 6.169, 14.858], [2.447, 9.245, 14.327], [1.902, 3.434, 16.4], [3.011, 1.433, 16.333], [1.913, 7.211, 13.443], [6.916, 2.525, 18.104], [1.039, 10.152, 13.085], [4.864, 10.473, 16.857], [7.064, 6.919, 16.277], [6.65, 1.111, 16.356]]}, "structure_after_r2SCAN": {"cell_angstrom": [10.5, 10.5, 29.0], "elements": "O Si O Si O O O Si O O Si Si O O Si Si O Si O Si O O O O O O Si O O Si Si O Si O O O O O O O O O Si O Si Si Si Si O O O O O O O O Si Si O O O O Si Si O O Si O O O O Si O O Hf O Hf O O O O O O O Hf Hf O Hf O O O O O O O O O O O Hf O Hf O O O Hf Hf O Hf O Hf O O O O Hf O O O O O Hf Hf Hf O Hf O Hf O O O O O Hf Hf O Hf Hf Hf O Hf O Hf O O O Tm O O Gd Tm Gd O O O Tm O Gd O O O O Tm Gd", "tags": "10011010111001110001011000111001110010000001100101111000100010110011111012112111111111122212211122222221211122212221212122211111222121122221112211111111111111111111", "positions_angstrom": [[6.631, 0.928, 13.805], [8.084, 5.656, 6.54], [2.458, 1.23, 7.736], [0.7, 0.947, 12.208], [4.058, 6.09, 9.843], [4.621, 7.228, 5.445], [2.236, 3.142, 9.831], [8.967, 0.831, 7.124], [5.18, 6.316, 12.267], [5.982, 7.638, 10.08], [1.443, 3.515, 11.222], [7.81, 8.662, 6.741], [7.625, 8.585, 8.374], [9.13, 3.978, 13.358], [1.523, 6.526, 12.078], [6.496, 9.092, 9.56], [8.011, 5.58, 8.168], [2.859, 3.557, 5.707], [8.404, 7.239, 6.213], [9.484, 4.716, 14.79], [5.014, 1.647, 7.183], [0.456, 5.415, 14.711], [9.687, 1.536, 12.479], [6.356, 9.006, 6.109], [0.539, 3.223, 7.904], [4.599, 8.04, 7.908], [6.32, 3.336, 10.762], [6.321, 4.923, 10.342], [10.412, 6.909, 12.215], [5.016, 5.669, 5.859], [3.93, 6.607, 8.334], [8.621, 6.101, 14.9], [1.295, 7.423, 9.171], [1.879, 4.945, 11.857], [9.648, 1.973, 6.176], [4.716, 5.544, 7.437], [0.771, 0.597, 10.593], [10.43, 6.488, 8.892], [6.643, 5.344, 5.775], [5.637, 10.237, 8.698], [2.336, 6.854, 8.092], [2.965, 3.714, 7.318], [6.07, 1.26, 8.33], [7.815, 2.993, 11.274], [5.427, 6.235, 10.698], [10.417, 3.417, 6.386], [4.815, 8.59, 6.379], [9.29, 7.938, 11.634], [9.85, 0.458, 8.419], [9.609, 9.068, 10.522], [6.983, 9.831, 10.873], [1.68, 2.286, 12.271], [1.838, 7.245, 10.652], [3.967, 4.629, 5.112], [7.546, 1.38, 7.682], [0.984, 8.976, 8.984], [5.024, 7.204, 13.642], [3.644, 0.997, 6.594], [3.87, 9.921, 6.164], [9.304, 4.615, 6.155], [5.232, 3.091, 11.91], [1.226, 3.705, 5.403], [8.873, 6.424, 9.214], [9.213, 3.046, 12.064], [8.76, 9.914, 6.336], [3.258, 1.998, 5.347], [0.011, 10.087, 9.622], [6.498, 7.686, 14.148], [5.99, 2.356, 9.505], [8.43, 6.83, 10.663], [8.669, 8.581, 12.933], [2.073, 2.758, 8.271], [10.324, 3.622, 10.987], [3.592, 9.421, 21.741], [8.923, 4.117, 18.029], [8.787, 8.062, 19.849], [1.839, 8.307, 22.027], [1.864, 8.035, 19.792], [8.839, 10.773, 19.804], [3.689, 8.101, 17.792], [3.637, 0.908, 13.971], [10.659, 5.252, 17.804], [1.693, 7.835, 15.826], [5.318, 5.642, 19.476], [3.788, 1.529, 19.555], [3.534, 6.734, 19.374], [5.481, 0.334, 19.562], [10.59, 0.394, 23.13], [8.838, 4.491, 23.556], [5.337, 4.491, 23.563], [5.262, 2.821, 15.432], [8.841, 1.685, 23.504], [1.842, 9.745, 23.553], [5.25, 8.115, 19.928], [6.848, 8.156, 17.96], [1.862, 5.433, 19.69], [10.589, 9.421, 21.74], [8.838, 9.743, 23.555], [5.339, 6.934, 23.506], [3.591, 5.641, 23.132], [10.586, 1.644, 21.545], [3.592, 0.39, 23.132], [1.836, 6.935, 23.498], [8.807, 5.548, 19.54], [1.835, 1.687, 23.502], [10.469, 1.466, 19.476], [10.642, 6.594, 19.419], [1.841, 2.499, 19.86], [7.09, 0.392, 23.132], [3.592, 4.171, 21.741], [8.838, 3.056, 22.03], [8.752, 8.688, 16.128], [7.086, 4.172, 21.742], [3.591, 1.644, 21.55], [5.34, 9.742, 23.559], [1.782, 3.977, 18.137], [7.084, 6.895, 21.55], [0.288, 10.396, 18.248], [7.087, 9.423, 21.74], [3.153, 10.534, 18.418], [10.589, 6.893, 21.545], [8.838, 8.306, 22.029], [7.088, 5.64, 23.134], [1.802, 9.06, 17.579], [5.425, 2.821, 19.891], [8.992, 9.306, 18.243], [4.534, 8.716, 13.194], [5.18, 9.441, 18.173], [1.842, 4.493, 23.555], [3.591, 6.894, 21.548], [5.343, 1.685, 23.508], [7.232, 5.528, 17.57], [8.841, 6.932, 23.499], [5.083, 2.104, 13.626], [7.043, 6.71, 19.424], [10.59, 4.169, 21.74], [5.339, 8.304, 22.031], [1.841, 3.055, 22.028], [10.59, 5.641, 23.129], [3.315, 5.466, 17.644], [7.198, 1.464, 19.45], [10.547, 2.748, 17.986], [5.338, 3.054, 22.032], [7.088, 1.646, 21.548], [1.995, 10.302, 15.997], [10.555, 7.921, 17.919], [6.692, 9.494, 12.939], [8.834, 2.835, 19.848], [8.981, 3.729, 15.963], [5.328, 4.185, 17.875], [2.463, 5.772, 15.572], [10.207, 7.688, 14.745], [7.497, 10.68, 17.794], [3.607, 2.759, 18.03], [4.394, 6.334, 14.818], [2.659, 9.344, 14.19], [2.134, 3.64, 16.158], [3.204, 1.581, 16.164], [2.18, 7.217, 13.339], [7.178, 2.781, 17.832], [1.042, 10.168, 13.086], [5.177, 10.636, 16.512], [7.234, 7.153, 16.062], [7.0, 1.363, 16.07]]}, "notes_on_the_results": {"known_limit": "Where our DFT code holds a lanthanide's 4f shell in the core, it uses pslibrary's PAW files with an added f projector. That projector was set by agreement with VASP, so a repeat in VASP isn't wholly independent. "}, "run_times": ["melt and quench of 2 cells with the learned potential PET-MAD, 64 runs (164 atoms): 3,252 to 5,712 s each on 4 vCPUs (AMD EPYC, Intel Xeon).", "r²SCAN relaxation in VASP, 128 runs (164 atoms): 1,380 to 11,804 s each on 16 vCPUs (AMD EPYC, Intel Xeon).", "HSE06 single point in VASP, 4 runs (164 atoms): 1,364 to 2,276 s each on 16 vCPUs (AMD EPYC)."]}